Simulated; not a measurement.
{"formula": "ScZr4Pd5", "space_group": "P4/mmm", "property": "plasma frequency and Fermi velocity", "method": {"name": "r²SCAN", "program": "The DFT code and BoltzTraP2 26.3.1", "known_error": "In our tests on 28 metals, its plasma frequencies missed the measured ones by 13% in the median and were mostly too high, most of all in the magnets Fe and FeSn, at 1.7 and 2.6 times the measured."}, "notes": ["BoltzTraP2 interpolated the bands from 1848 irreducible k-points. The sums over the Fermi surface are at 300 K, without spin–orbit coupling. The plasma frequency is Drude's, unscreened. All electrons are taken to have one mean free path λ, which isn't calculated. Correlations that make electrons heavier are left out.", "These are the figures of the magnetic order that is given, and can change much with that order."], "caution": "The crystal's structure or ground state is in some doubt; see the notes after the results.", "structure": {"cell": {"a": 3.253, "c": 17.407}, "sites": [["Sc", "1a", 0, 0, 0], ["Zr", "2g", 0, 0, 0.1972], ["Zr", "2g", 0, 0, 0.3992], ["Pd", "1d", 0.5, 0.5, 0.5], ["Pd", "2h", 0.5, 0.5, 0.0946], ["Pd", "2h", 0.5, 0.5, 0.2998]], "relaxed_in": "r²SCAN", "starting_structure": "a calculated one from the Alexandria database"}, "values": {"plasma_frequency_eV": 5.09, "rms_fermi_velocity_1e5_m_per_s": 4.49, "resistivity_times_mean_free_path_1e-16_ohm_m2": 9.18, "lowest_plasma_frequency_eV": 4.22, "highest_plasma_frequency_eV": 5.48, "resistivity_times_mean_free_path_along_best_axis_1e-16_ohm_m2": 7.93, "resistivity_times_mean_free_path_along_worst_axis_1e-16_ohm_m2": 13.4}, "ground_state": {"method": "r²SCAN", "program": "dft", "energy_above_hull_meV_per_atom": 83, "magnetic_order": "antiferromagnetic", "kind_of_order_is_decided_in_this_method": false}, "notes_on_the_results": {"notes": ["The plasma frequency is 5.48 eV in the ab plane and 4.22 along c, with a root mean square of 5.09. On their own k-mesh, these sums have 0.90 states per eV and atom at the Fermi level.", "The resistivity times λ is 7.93 × 10⁻¹⁶ Ω m² in the ab plane and 13.4 along c, with a harmonic mean of 9.18.", "The remaining notes are on the crystal's structure and ground state.", "The magnetic order is undecided, since the lowest states are too close to rank with confidence. DFT often gives a metal weak moments that the real one lacks, so this one's may not be real."]}, "run_times": {"this_property": ["r²SCAN single point with band energies, 13 runs (10 atoms, 484 k-points, spin-polarised): from 30 s (bands at 360 k-points) to 94 s (bands at 320 k-points) on 16 vCPUs, summing to 13 min.", "BoltzTraP2, band interpolation and Boltzmann transport, 5 runs (10 atoms, 20 bands): from 9 s (56 irreducible k-points) to 34 s (1,848 irreducible k-points) on 4 vCPUs (AMD EPYC), summing to 78 s.", "Together these used 3.6 vCPU-hours."]}}